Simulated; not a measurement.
{"formula": "Nb4FeSi", "space_group": "P4/mcc", "property": "surface energy and work function", "of": {"face": "(1 0 1)", "termination": "2 Nb, with FeSi at 0.35 Å beneath it as cut"}, "method": {"name": "r²SCAN on a slab", "program": "dft", "known_error": "In our r²SCAN tests on four faces of Fe and Ni, work functions were 0.25 to 1.0 eV too low, and Fe's mean surface energy matched measurement; other magnets' are untested."}, "notes": ["The slab was started in the crystal's magnetic order, and no other was tried at the face.", "The surface stress is rough: in our test on one face of a metal, it went from 0.8 to 1.9 N/m with the mesh and the thickness.", "The moments are sizes, for each element's outermost atoms, however deep those lie. Each is within a sphere whose radius is about 0.4 of its atom's shortest bond, so a change in that bond at the face changes the value by that alone.", "The slab is bare and stoichiometric. A learned potential (PET-OMat) chose its cut and starting positions, from which r²SCAN relaxed it. A reconstruction may have been missed, and no other thickness was tried.", "The remaining notes are on the crystal's structure and ground state.", "A real form can lie above another if it is made at high pressure or temperature. DFT can also misrank two forms, as r²SCAN puts rutile above anatase, and hcp Co above bcc.", "r²SCAN puts the magnetic metals Cr, Fe and Co too low in energy beside many of their compounds, so one that has been made can seem unstable, most of all where that element is among its competing phases.", "r²SCAN can give a metal moments that are too large, or that the real one lacks, and can choose the wrong order."], "structure": {"cell": {"a": 6.244, "c": 4.981}, "sites": [["Nb", "8m", 0.1557, 0.3354, 0], ["Fe", "2a", 0, 0, 0.25], ["Si", "2c", 0.5, 0.5, 0.25]], "relaxed_in": "r²SCAN", "starting_structure": "a calculated one from the Materials Project", "slab": {"atoms": 72, "thickness_A": 11.7, "surface_cell": {"a": 10.14, "b": 10.14, "gamma": 76.0}}}, "values": {"surface_energy_J_per_m2": 2.46, "work_function_eV": 4.04, "tensile_surface_stress_averaged_over_directions_N_per_m": 1.9, "outer_atoms_move_out_from_slab_middle_A": {"Nb": {"least": -0.32, "greatest": -0.2}}, "moment_within_spheres_of_topmost_atoms_μB": {"Fe": 2.55}, "their_moment_within_spheres_in_the_crystal_μB": {"Fe": 1.86}}, "ground_state": {"method": "r²SCAN", "program": "dft", "energy_above_hull_meV_per_atom": 79, "magnetic_order": "antiferromagnetic"}, "notes_on_the_results": {"notes": ["The cut breaks 36.1 Nb–Nb (2.83 to 3.37 Å), 8.0 Nb–Fe (2.62 Å), 8.0 Nb–Si (2.69 Å), 2.0 Fe–Fe (2.49 Å) and 2.0 Si–Si (2.49 Å) bonds per nm², for the two new faces together.", "The remaining notes are on the crystal's structure and ground state.", "Another structure of this formula, one from Alexandria in space group I422, lies 61 meV per atom below the crystal."]}, "run_times": {"this_property": ["The learned potential PET-OMat, first guess at the structure, which DFT may not use (24 atoms): 8 s on 4 vCPUs (AMD EPYC).", "The learned potential PET-OMat, screening and relaxations of candidate slabs, 3 runs (at most 96 atoms): from 43 s (1 face) to 4.4 min (9 faces) on 16 vCPUs (AMD EPYC), summing to 6.1 min.", "r²SCAN relaxation in a fixed cell, 5 runs (spin-polarised, cell with vacuum): from 88 s (48 atoms, 24 k-points, 6 steps) to 32 min (72 atoms, 25 k-points, 9 steps) on 16 vCPUs, summing to 43 min.", "r²SCAN single point, 8 runs (spin-polarised): from 42 s (24 atoms, 686 k-points) to 10 min (72 atoms, 49 k-points, cell with vacuum) on 16 vCPUs (AMD EPYC), summing to 30 min.", "Together these used 21 vCPU-hours.", "These runs were for 5 cuts of its faces together."]}}